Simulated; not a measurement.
{"formula": "Rb3Cu2ZnF9", "space_group": "C2", "property": "relaxed structure and formation energy", "method": {"name": "r²SCAN+U (U = 3 eV on Cu)", "program": "dft", "known_error": "On oxides, oxysalts and halides of mono- and divalent Cu in our tests, each left out of the fit of its elements' energies, it missed measured formation enthalpies by 0.02 eV per atom on average. Its competing phases and elements may have used any of our builds. Put on one zero, their energies agreed within 0.13 meV per atom in nine of ten, but about one magnetic run in fifty ended in another state."}, "notes": ["A learned potential took the relaxation's first steps, and DFT finished it. No distortion of lower symmetry was looked for, except any that an order of spins or orbitals brings, so the crystal may be unstable against one.", "The hull is built from a list of measured and predicted phases of these elements, in the same method. Most of those were relaxed by a learned potential and then loosely by DFT, which in a few left the potential's cell as it was.", "The energies of the metals with a U, and of O₂, F₂ and Cl₂, each have a shift that is fitted to measured formation enthalpies.", "A label such as Rb1 counts that element's sites, in the structure's order.", "The formation energy is relative to bcc Rb, Cu's fitted energy, hcp Zn and F₂'s fitted energy.", "Our list of phases has no other structure of this formula, so none was compared.", "Its gap is called direct or indirect in the zone of the magnetic cell, which is twice as large as the crystal's primitive cell and folds its bands.", "In our tests on five chlorides and bromides, the gap in r²SCAN with a U was up to 1.5 eV too narrow. We have tested no fluoride, whose gap may be several eV too narrow.", "r²SCAN+U can choose the wrong magnetic order, or give one to a crystal that really has none.", "With a U, an order of the d orbitals can distort a crystal far more than it really does."], "caution": "Some of these results are doubtful; see the notes after them.", "values": {"formation_energy_eV_per_atom": -2.533, "energy_above_hull_meV_per_atom": 14, "band_gap_eV": 2.61, "gap_is_direct": true, "least_direct_gap_eV": 2.61, "density_g_per_cm3": 4.92, "volume_Å3_per_atom": 13.94, "magnetic_order": "antiferromagnetic", "kind_of_order_is_decided_in_this_method": true, "net_moment_μB_per_formula_unit": 0.0, "dimensions_of_bonding": 3, "is_polar": true, "nearest_neighbours_Å": {"Cu–F": 1.89, "Zn–F": 1.98, "Rb–F": 2.82}, "neighbours": {"Rb1 and Rb2": "12 F at 2.82 to 3.00 Å [RbF₁₂ cuboctahedron]", "Cu": "6 F at 1.89 to 2.33 Å [CuF₆ octahedron, uneven bonds]", "Zn": "6 F (2 at 1.98, 2 at 2.05 and 2 at 2.14 Å) [ZnF₆ octahedron]", "F1": "2 Cu at 2.00 Å (175° apart) and 4 Rb (1 at 2.88, 2 at 2.94 and 1 at 3.00 Å)", "F2 and F4": "1 Zn at 1.98 to 2.05 Å, 1 Cu at 1.98 to 2.20 Å (Zn–F–Cu 177 to 178°) and 4 Rb at 2.83 to 2.98 Å", "F3": "1 Cu at 1.95 Å, 1 Zn at 2.14 Å (Cu–F–Zn 178°) and 4 Rb at 2.88 to 2.96 Å", "F5": "2 Cu at 1.89 and 2.33 Å (177° apart) and 4 Rb at 2.82 to 2.97 Å"}, "shortest_distances_of_other_pairs_Å": {"Rb–Cu": 3.52, "Rb–Zn": 3.55}, "lowest_mixture_of_other_formulas": [{"formula": "RbCuF3", "space_group": "I4/mcm", "share_of_atoms": 0.667, "formation_energy_eV_per_atom": -2.406, "structure_is_from": "the Materials Project"}, {"formula": "RbZnF3", "space_group": "Pm-3m", "share_of_atoms": 0.333, "formation_energy_eV_per_atom": -2.83, "structure_is_by_analogy": true}], "energy_above_that_mixture_meV_per_atom": 14}, "structure": {"cell": {"a": 9.958, "b": 5.882, "c": 7.144, "beta": 91.8}, "sites": [["Rb", "2a", 0, 0, 0], ["Rb", "4c", 0.168, 0.5124, 0.6687], ["Cu", "4c", 0.1633, 0.5038, 0.1705], ["Zn", "2b", 0, 0.0145, 0.5], ["F", "2a", 0, 0.4903, 0], ["F", "4c", 0.078, 0.7797, 0.3377], ["F", "4c", 0.0844, 0.274, 0.3301], ["F", "4c", 0.172, 0.0154, 0.6661], ["F", "4c", 0.2409, 0.7212, 0.0116]], "relaxed_in": "r²SCAN+U (U = 3 eV on Cu)", "before_relaxation": {"source": "a calculated one from the Alexandria database", "space_group": "P-3m1", "cell": {"a": 5.88, "c": 7.198}, "sites": [["Rb", "1a", 0, 0, 0], ["Rb", "2d", "1/3", "2/3", 0.3344], ["Cu", "2d", "1/3", "2/3", 0.836], ["Zn", "1b", 0, 0, 0.5], ["F", "3e", 0.5, 0, 0], ["F", "6i", 0.1667, 0.8333, 0.6679]]}}, "notes_on_the_results": {"notes": ["The crystal's relaxation began in space group P-3m1 with 15 atoms in the primitive cell, and didn't keep that symmetry.", "Through its 6 F, Cu shares corners with 3 Cu (Cu–F–Cu 175 to 177°) and 3 Zn. Through its 6 F, Zn shares corners with 6 Cu. That count leaves out Rb.", "Occupations of the d shells' natural orbitals, out of 1 for each spin, with U = 3 eV on Cu: Cu, majority 1.00 × 3, 0.99 × 2 and minority 1.00 × 3, 0.99, 0.22.", "The electrons with a U may settle in several states, and this is the lowest that a search found in this cell. The orbitals with a U have less symmetry than the starting structure, and the atoms were free to follow."]}, "run_times": {"relaxation_and_ground_state": ["The learned potential PET-MAD, first guess at the structure, which DFT may not use (15 atoms): 14 s on 4 vCPUs (AMD EPYC).", "r²SCAN+U single point (15 atoms, 4×4×4 k-mesh, spin-polarised): 31 s on 4 vCPUs (Intel Xeon).", "r²SCAN+U search for the lowest filling of the orbitals, 3 runs (spin-polarised, light settings): from 24 s to 1.7 min (both of those: 15 atoms, 18 k-points) on 4 vCPUs, summing to 2.7 min.", "r²SCAN+U single point, 18 runs: from 11 s (15 atoms, 36 k-points, light settings) to 39 s (30 atoms, 18 k-points, spin-polarised, light settings) on 4 vCPUs, summing to 8.8 min.", "r²SCAN+U single point, 5 runs (spin-polarised): from 14 s (30 atoms, 25 k-points, light settings) to 34 s (15 atoms, 180 k-points) on 16 vCPUs, summing to 1.8 min.", "r²SCAN+U relaxation, 3 runs (spin-polarised): from 22 s (15 atoms, 48 k-points, 8 steps) to 85 s (30 atoms, 90 k-points, 6 steps) on 16 vCPUs (Intel Xeon), summing to 2.5 min.", "r²SCAN+U single point with band energies, 3 runs (30 atoms, 90 k-points, spin-polarised): from 51 s (bands at 10 k-points) to 71 s (bands at 73 k-points) on 16 vCPUs, summing to 3.1 min.", "Together these used 2.8 vCPU-hours."]}}